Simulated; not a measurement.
{"formula": "FePd3", "space_group": "Imm2", "property": "electric field gradients and quadrupole couplings", "method": {"name": "r²SCAN", "program": "our DFT code", "known_error": "In our tests on 74 crystals, none a known magnet or with a U, 83 quadrupole couplings lay typically 10% from the measured ones, but small ones can be far off, and in four salts with nearly degenerate d orbitals Fe's Mössbauer splittings were mostly 1.6 to 3 times too large."}, "notes": ["The gradients are for atoms at rest. Vzz is the tensor's principal value of largest size. A coupling is the size of eQVzz/h, for the isotope's tabulated quadrupole moment Q (Stone, IAEA, INDC(NDS)-0833, 2021). A site's number counts its element's sites in the structure's order.", "The gradients are those of the magnetic state, whose order, uneven filling of the orbitals or slight distortion can give a site a gradient or an asymmetry that the structure's symmetry forbids. Where it makes a site's atoms differ, the largest is given. An NQR line leaves out the hyperfine field of that order, which would split it.", "The remaining notes are on the crystal's structure and ground state.", "r²SCAN puts the magnetic metals Cr, Fe and Co too low in energy beside many of their compounds, so one that has been made can seem unstable, most of all where that element is among its competing phases.", "r²SCAN can give a metal moments that are too large, or that the real one lacks, and can choose the wrong order."], "caution": "Some of these results are doubtful; see the notes after them.", "values": {"sites": {"Fe": {"Vzz_1e21_V_per_m2": 2.78, "asymmetry": 0.12}, "Pd1": {"Vzz_1e21_V_per_m2": 5.0, "asymmetry": 0.91, "Vzz_axis": "along c", "isotope": "105Pd", "quadrupole_coupling_size_MHz": 79.7, "highest_NQR_line_MHz": 21.4}, "Pd2": {"Vzz_1e21_V_per_m2": 4.88, "asymmetry": 0.15, "Vzz_axis": "at 33° to its shortest bond (to Fe)", "isotope": "105Pd", "quadrupole_coupling_size_MHz": 77.9, "highest_NQR_line_MHz": 23.3}}}, "structure": {"cell": {"a": 2.819, "b": 8.86, "c": 4.639}, "sites": [["Fe", "2a", 0, 0, 0], ["Pd", "2b", 0, 0.5, 0.024], ["Pd", "4d", 0, 0.2651, 0.6254]], "relaxed_in": "r²SCAN", "starting_structure": "a calculated one from the Alexandria database"}, "ground_state": {"method": "r²SCAN", "program": "our DFT code", "energy_above_hull_meV_per_atom": 57, "magnetic_order": "ferromagnetic"}, "notes_on_the_results": {"notes": ["By Löwdin's projections, Pd1's d orbitals hold 9.38 electrons, and dxy + dx²−y² − (dxz + dyz)/2 − dz² is +0.06, with z along the axis of Vzz; Pd2's d orbitals hold 9.34 electrons, and dxy + dx²−y² − (dxz + dyz)/2 − dz² is +0.05, with z along the axis of Vzz. These counts move charge from anions to cations, so they compare only between sites with like neighbours, and to about 0.03 electron. A positive imbalance makes Vzz more positive, but uneven p orbitals, which aren't counted, often outweigh it.", "The gradient at Pd1 and Pd2 is what is left of large parts that cancel. In our repeats of gradients over 0.3 × 10²¹ V/m² that passed our other checks, our DFT code's and VASP's sizes differed by over a quarter at 3 of 36 sites of Pd and 12 of 55 of Pt.", "At Fe, a coarser mesh of k-points may change the gradient by up to a quarter, or by 0.04 × 10²¹ V/m² where it is small.", "Where the asymmetry is near 1, Vzz's sign and axis say little.", "The remaining notes are on the crystal's structure and ground state.", "Another structure of this formula, one from the Materials Project in space group Pm-3m, lies 55 meV per atom below the crystal."]}, "run_times": {"this_property": ["Our DFT code, r²SCAN single point with electric field gradients, 2 runs (4 atoms, spin-polarised): 1.8 min (7,680 k-points) and 4.3 min (17,496 k-points) on 16 vCPUs.", "Our DFT code, r²SCAN single point (4 atoms, 3,645 k-points, spin-polarised): 70 s on 16 vCPUs (AMD EPYC).", "Together these used 1.9 vCPU-hours."]}}